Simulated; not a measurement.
{"film": "amorphous In–Ga oxide (In:Ga = 2:1)", "defect": "one added O", "series": "Added O atoms in amorphous In–Ga oxide (In:Ga = 2:1), from site to site", "method": "Plane-wave PAW DFT in our DFT code, at the one k-point (¼, ¼, ¼) and at the film's own fixed lattice. r²SCAN found the structures, with the middle of a smooth cutoff at 330 eV in the searches and then at 540 eV. HSE06, DD-PBE0 and HISS are single points at those structures, at 510 eV. DD-PBE0 has 1/ε∞ = 0.259 of exact exchange, by the film's calculated ε∞, and HISS is a double range-separated hybrid. An even number of electrons was relaxed without spin, and then tested for a lower magnetic state in r²SCAN, but in the hybrids only at a peroxide's saddles with a narrow gap. \"HSE06, relaxed\" is no single point, but has each structure converged again in HSE06. At each charge DFT relaxed starting structures about the site. Where a first round of those gave a form of the wanted sort, with an even number of electrons, a learned potential proposed more. The lowest form of that sort was taken, which needn't be the lowest in the cell. Where hops were searched, it then settled, step by step, into any lower minimum that it reaches with its charge kept, either over less than 0.2 eV or, if that minimum is no hop away, by a way no higher than its lowest hop. The film wasn't annealed about it. At −2 the added O is an oxide ion like the rest, and is taken to be the one that is left over when all O are matched to the perfect film's sites by the least movement. At 0 two O are bonded, as a peroxide. The first starts lay within about 3.5 Å of the chosen O, and were followed wherever they relaxed to. The charge −1, which has one hole within 4.2 Å of the added O, was searched from their forms. A single hole counts as trapped if two atoms have at least 0.45 of its spin in r²SCAN, by Hirshfeld's moments. r²SCAN tends to spread a hole, and to distort the film too little about it. It may find none where a hybrid would, and the hybrids' single points may bind one too weakly. That, or a missed form, would make the correlation energy U too low. So a hole was also relaxed in HSE06 directly, with the metals pushed back from one O near the defect, and the spin set there. It began from r²SCAN's lowest minimum, or from the form with no hole, and r²SCAN's starts may include its result. In \"HSE06, relaxed\", levels and comparisons between sites take the lower of the two forms, unless that hole went over 4.2 Å away. Where it's over 0.1 eV the lower, those comparisons leave out the other methods' values that involve this charge, as a film's means always do. They leave out those values in every method where HSE06's hole didn't stay at the defect, and r²SCAN's lies over 0.2 eV above one that spread or went elsewhere. A formation energy has the Fermi level at the same method's conduction edge, counts O from ½O₂ at rest, and has Kumagai and Oba's correction for a charge's images. A level (q/q′) is the Fermi level at which those charges' lowest forms tie. Unless they say otherwise, levels are counted from the same method's conduction edge in the perfect cell, with its atoms at rest, so a positive one is in the band. The valence edge is that cell's highest filled level, and a level under it means that the holes would rather be in the band. Two charges' forms may lie at different places, and what is calculated from both then includes the energy of that move. The edges are from a 2×2×2 mesh through Γ. Electrons that spread over more than a quarter of the atoms are the band's, and give no value. Atoms' charges and spins, lengths and harmonic wavenumbers are r²SCAN's, the last with all but the defect's own atoms held. A free energy adds the ideal gases, those atoms' modes and an O₂'s spin states, less the chosen O's three modes for each O of the film that those atoms include or replace, and no other change in the film's vibrations or edges. To see whether the glass itself had relaxed, each of r²SCAN's forms was undone and relaxed, which can miss a gain. A form one hop away wasn't, and may include one. It's the end of a hop that was recorded, and others may end lower. In, Ga and Zn count as bonded to O, F or N within 2.65, 2.35 and 2.5 Å, and to Cl within 0.35 more. Two anions are bonded within 2.1 Å, or 2.3 with Cl. A metal's count of O leaves out an added O₂. Its bond to O is broken or made if it passes that length by 0.15 Å on both sides. Coordinates are in Å from the middle of the defect's anions, or from the O that has most of a lone hole, as are a form's distances to the chosen site and to other forms. The film's change leaves out any atom that is added or taken out, with its bonds.", "film's_making": "The film is modelled by 8 cubic, periodic and stoichiometric cells of 180 atoms, with no surface and no hydrogen of their own. A learned potential cooled each from a melt, at 10 K/ps from 1,900 to 700 K, at no pressure. r²SCAN relaxed the cells to zero pressure, though a cube keeps a shear stress of about 1 GPa, and aged them: it put a vacancy (neutral, and +2) or a proton at each O, or a hydride beside each metal atom, relaxed, undid that and relaxed again, and kept any form that was over 0.04 eV lower with no O–O or metal–metal bond. A wider search can still find lower ones. A sputtered or ALD film isn't made so, and its structure may differ.", "known_errors": "At 30 sites of ten such defects in three compositions, r²SCAN's search was repeated with up to twice the starts and other random shakes. Of their 55 forms, 51 kept their energy within 0.05 eV. The other four differed by 0.3 to 0.5 eV (20 to 35% of r²SCAN's mean gap), two each way, so a search can miss a lower form. In cells four times as large, relaxed again in r²SCAN at the lower cutoff and with no new search, 55 formation energies moved by 0.13 eV, and 39 levels by 0.12 (root mean squares; both about 9% of that gap). Those of charged added O, of two holes and of two trapped electrons moved by up to 0.5. At the same structures, 16 r²SCAN levels differed in VASP by 0.04 eV, and 47 formation energies by 0.08 (root mean squares; 3 and 6% of that gap). From each method's conduction edge, 27 two-electron levels of added O, and of N, F or Cl in an O's place, lay on average 0.60 eV higher in r²SCAN than in the RPA with G₀W₀'s edge, and 0.42 higher in HSE06 (20 and 14% of G₀W₀'s gap). DD-PBE0's and HISS's differed from the RPA's by 2 and 4% of it (root mean squares).", "lab_check": "No energy or level of this defect in an amorphous film was compared with a measurement, so those and their trends with composition are unchecked. We found no sound measured energy of a peroxide of In, Ga or Zn. In crystals, the enthalpies of making Li₂O₂, SrO₂ and BaO₂ from their metals' oxides and O₂ were compared with measured ones, at 298 K and with r²SCAN's harmonic modes. HSE06's were too high by 0.29 eV for each added O (a root mean square; 49% of their size), which misses our bar of 0.2 eV, DD-PBE0's by 49%, HISS's by 41% and r²SCAN's by 27%. HSE06's changes between metals were off by 17% of the measured changes, within our bar of 50%. HSE06's gap of amorphous InGaZnO₄ is 21% under measured ones, and DD-PBE0's and HISS's are 8 to 9% over.", "cell": {"atoms": "In48 Ga24 O108", "side_Å": 13.19, "film's_density_g/cm³": 6.44}, "site": "cell 3, site 81, an O that was chosen at random, apart from its cell's others", "cell's_gap_eV": {"r²SCAN": 1.37, "HSE06": 2.39, "DD-PBE0": 3.17, "HISS": 3.37, "HSE06, relaxed": 2.44}, "calculated_static_permittivity_in_the_correction": 14.8, "charges": [{"charge": "0", "starting_structures": "57", "it_is": "a peroxide ion", "bonds": ["O–O at 1.475 Å"], "its_anions": [{"atom": "O", "its_metals_(and_how_many_O_each_has)": "Ga at 2.02 Å (5 O), Ga at 2.02 Å (5 O), In at 2.30 Å (6 O)", "Bader_charge_e": -0.76}, {"atom": "O", "its_metals_(and_how_many_O_each_has)": "In at 2.20 Å (5 O), In at 2.21 Å (6 O)", "Bader_charge_e": -0.64}], "from_the_chosen_site_Å": 2.66, "film's_change": {"furthest_move": "O by 0.83 Å", "move_over_0.5_Å": "2 O", "bonds_broken": "2 In–O and 1 Ga–O", "bonds_made": "1 In–O and 1 Ga–O"}, "atoms_within_3.5_Å_xyz": "O -0.42 -0.32 0.52; O 0.42 0.32 -0.52; Ga -0.15 -2.26 0.01; Ga -2.26 0.49 0.69; In 0.00 2.48 -0.52; In 0.43 -0.58 -2.53; O 1.67 -2.05 0.06; In 0.14 0.38 2.64; O -1.99 1.77 -0.57; O -1.14 -1.97 -1.59; O -0.17 2.35 1.73; O 2.19 0.67 2.05; O -2.12 -0.68 2.32; O 1.22 1.34 -2.78; In 2.84 -1.22 1.62", "its_own_atoms'_wavenumbers_cm⁻¹": [853, 561, 447, 411, 336, 274], "formation_energy_eV": {"r²SCAN": 0.75, "HSE06": 0.92, "DD-PBE0": 0.9, "HISS": 0.81, "HSE06, relaxed": 0.91}, "to_add_for_a_free_energy_eV": {"against": "0.2 bar of O₂"}}, {"charge": "−1", "starting_structures": "9, of which 5 trapped their charge on other atoms", "its_anions": [{"atom": "O", "its_metals_(and_how_many_O_each_has)": "Ga at 2.00 Å (5 O), In at 2.12 Å (6 O), In at 2.15 Å (5 O)", "Bader_charge_e": -1.06, "spin": 0.43}], "atoms_with_at_least_0.1_of_the_hole's_spin": [{"atom": "O", "its_metals_(and_how_many_O_each_has)": "In at 2.12 Å (5 O), In at 2.13 Å (5 O), In at 2.34 Å (6 O)", "Bader_charge_e": -1.01, "spin": 0.47, "is_the_defect's_own_atom": false}, {"atom": "O", "its_metals_(and_how_many_O_each_has)": "Ga at 2.00 Å (5 O), In at 2.12 Å (6 O), In at 2.15 Å (5 O)", "Bader_charge_e": -1.06, "spin": 0.43, "from_the_first_Å": 2.23, "is_the_defect's_own_atom": true}], "from_the_chosen_site_Å": 3.99, "film's_change": {"furthest_move": "O by 1.05 Å", "move_over_0.5_Å": "2 O", "bonds_broken": "1 In–O", "bonds_made": "1 In–O"}, "atoms_within_3.5_Å_xyz": "O 0.00 0.00 0.00; Ga -1.18 0.29 -1.58; In -0.55 -1.45 1.44; In 1.79 1.04 -0.59; O -0.66 0.83 1.96; O 0.57 0.54 -2.39; O -2.39 -0.95 -0.82; O -1.50 2.10 -1.19; In -0.94 2.61 0.83; O 1.12 2.71 0.37; O 2.92 -0.63 -0.16; O -0.59 -3.11 0.10; O 1.32 -2.21 1.87; Ga -1.68 -2.66 -1.28; O -2.52 -1.25 2.05", "formation_energy_eV": {"r²SCAN": 0.38, "HSE06": 0.64, "DD-PBE0": 0.29, "HISS": 0.21, "HSE06, relaxed": 0.61}, "of_which_the_images'_correction_in_r²SCAN_eV": 0.08, "the_hole_as_it_relaxed_in_HSE06_directly,_with_that_method's_lengths_and_spins": {"its_anions": [{"atom": "O", "its_metals_(and_how_many_O_each_has)": "Ga at 2.00 Å (5 O), In at 2.10 Å (5 O), In at 2.15 Å (5 O)", "spin": 0.43}], "atoms_with_at_least_0.1_of_the_hole's_spin": [{"atom": "O", "its_metals_(and_how_many_O_each_has)": "In at 2.12 Å (5 O), In at 2.12 Å (5 O), In at 2.37 Å (5 O)", "spin": 0.5, "is_the_defect's_own_atom": false}, {"atom": "O", "its_metals_(and_how_many_O_each_has)": "Ga at 2.00 Å (5 O), In at 2.10 Å (5 O), In at 2.15 Å (5 O)", "spin": 0.43, "from_the_first_Å": 2.18, "is_the_defect's_own_atom": true}], "from_the_chosen_site_Å": 4.01, "from_the_other_charges'_forms_Å": {"0": 3.0, "−2": 0.4}, "film's_change": {"furthest_move": "O by 1.02 Å", "move_over_0.5_Å": "2 O", "bonds_broken": "1 In–O", "bonds_made": "1 In–O"}, "formation_energy_eV": {"HSE06, relaxed": 0.61}}}, {"charge": "−2", "starting_structures": "39", "it_is": "an oxide ion", "its_anions": [{"atom": "O", "its_metals_(and_how_many_O_each_has)": "Ga at 1.88 Å (5 O), In at 2.05 Å (5 O), In at 2.10 Å (5 O)", "Bader_charge_e": -1.32}], "from_the_chosen_site_Å": 3.8, "film's_change": {"furthest_move": "O by 1.25 Å", "move_over_0.5_Å": "2 O", "bonds_broken": "2 In–O", "bonds_made": "2 In–O"}, "atoms_within_3.5_Å_xyz": "O 0.00 0.00 0.00; Ga -1.19 0.46 -1.37; In -0.60 -1.12 1.62; In 1.69 1.20 -0.33; O 0.58 0.87 -2.26; O -2.51 -0.74 -0.58; O -0.80 0.97 2.45; O -1.53 2.27 -0.90; O 2.90 -0.41 0.13; O -0.68 -2.92 0.40; O 1.02 2.78 0.77; In -1.07 2.65 1.18; Ga -1.73 -2.42 -0.99; O 1.24 -1.97 2.15; In 1.27 -1.15 -2.78; O -0.79 -1.95 -2.51", "its_own_atoms'_wavenumbers_cm⁻¹": [669, 544, 232], "formation_energy_eV": {"r²SCAN": -0.49, "HSE06": -0.53, "DD-PBE0": -1.22, "HISS": -1.5, "HSE06, relaxed": -0.6}, "of_which_the_images'_correction_in_r²SCAN_eV": 0.35, "to_add_for_a_free_energy_eV": {"against": "0.2 bar of O₂", "100 °C": 0.39}}], "between_the_charges'_forms_in_r²SCAN_Å": {"0 and −1": 3.0, "0 and −2": 3.0, "−1 and −2": 0.4}, "levels_from_the_conduction_edge_eV": {"(0/−2)": {"r²SCAN": -0.62, "HSE06": -0.72, "DD-PBE0": -1.06, "HISS": -1.15, "HSE06, relaxed": -0.76}, "(0/−1)": {"r²SCAN": -0.37, "HSE06": -0.28, "DD-PBE0": -0.61, "HISS": -0.6, "HSE06, relaxed": -0.3}, "(−1/−2)": {"r²SCAN": -0.87, "HSE06": -1.17, "DD-PBE0": -1.51, "HISS": -1.71, "HSE06, relaxed": -1.21}}, "those_levels_over_the_valence_edge_eV": {"(0/−2)": {"r²SCAN": 0.76, "HSE06": 1.67, "DD-PBE0": 2.11, "HISS": 2.21, "HSE06, relaxed": 1.69}, "(0/−1)": {"r²SCAN": 1.01, "HSE06": 2.11, "DD-PBE0": 2.56, "HISS": 2.77, "HSE06, relaxed": 2.14}, "(−1/−2)": {"r²SCAN": 0.5, "HSE06": 1.22, "DD-PBE0": 1.66, "HISS": 1.66, "HSE06, relaxed": 1.23}}, "correlation_energy_U,_the_second_electron's_level_less_the_first's_eV": {"r²SCAN": -0.5, "HSE06": -0.89, "DD-PBE0": -0.9, "HISS": -1.11, "HSE06, relaxed": -0.91}, "stablest_of_these_charges_at_the_conduction_edge,_before_any_hop": {"r²SCAN": "−2", "HSE06": "−2", "DD-PBE0": "−2", "HISS": "−2", "HSE06, relaxed": "−2"}, "those_methods_agree_on_it": true, "note_on_the_runs": "A run of rough relaxations has up to four, with the time of all and the steps of the longest.", "run_times": ["rough r²SCAN relaxations of a search, in our DFT code, 39 runs (180 to 181 atoms): 133 to 1,672 s each on 4 vCPUs (AMD EPYC, Intel Xeon).", "relaxations with a learned potential, and not DFT, 2 runs (181 atoms): 7 to 8 s each on one shared H100.", "r²SCAN relaxation and single point, in our DFT code, 5 runs (180 to 181 atoms): 201 to 827 s each on 8 vCPUs (AMD EPYC, Intel Xeon).", "single points in HSE06, DD-PBE0, HISS, with the search for lower states, in our DFT code, 2 runs (181 atoms): 51 to 115 s each on one H100.", "HSE06 relaxation and single point, in our DFT code, 2 runs (181 atoms): 26 to 51 s each on one H100.", "r²SCAN force constants by finite differences, in our DFT code, 3 runs (180 to 181 atoms): 190 to 880 s each on 8 vCPUs (AMD EPYC, Intel Xeon).", "HSE06 relaxation and single point, in our DFT code, 3 runs (180 to 181 atoms): 624 to 3,379 s each on 16 vCPUs (AMD EPYC, Intel Xeon).", "single points in HSE06, DD-PBE0, HISS, with the search for lower states, in our DFT code, 2 runs (180 to 181 atoms): 984 to 2,782 s each on 16 vCPUs (AMD EPYC, Intel Xeon).", "the molecule O₂ in each method, in our DFT code (2 atoms): 82 s on one H200.", "rough r²SCAN relaxations of a search, in our DFT code (180 atoms): 47 s on 8 vCPUs (AMD EPYC).", "single points in r²SCAN, HSE06, DD-PBE0, HISS, with the search for lower states, in our DFT code (180 atoms): 8,134 s on 32 vCPUs (Intel Xeon).", "single points in HSE06, with the search for lower states, in our DFT code (180 atoms): 44 s on one H100."]}